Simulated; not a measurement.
{"formula": "Ba2CuO2F", "space_group": "R-3m", "property": "lattice thermal conductivity", "of": {"temperature_K": 600}, "method": {"name": "the phonons' Boltzmann equation with three-phonon, four-phonon and isotope scattering, and wave-like tunnelling between branches, on forces from r²SCAN", "program": "The DFT code, phono3py 4.13 and FourPhonon 1.3, with our own scripts for the force constants", "known_error": "In our tests near 300 K, some in PBEsol, crystals that were too anharmonic for this method or had imaginary modes came out at 0.3 to 4 times the measured value."}, "notes": ["The crystal is taken as perfectly ordered, and any mixing of its elements on one kind of site, as in a solid solution, would usually lower the conductivity, and greatly if their masses differ widely.", "Wavevectors q are in the reciprocal axes of the conventional cell.", "The remaining notes are on the crystal's structure and ground state.", "r²SCAN binds monovalent Cu in oxides too weakly against divalent Cu and the metal, by about 0.1 eV for each Cu atom in our test against measurement. So it makes Cu₂O unstable against CuO and Cu, though the real one is stable.", "r²SCAN puts Cu's and Ag's filled d levels too high, so such a compound's gap is typically 0.8 to 1.5 eV too narrow, and can close."], "caution": "Some of these results are doubtful; see the notes after them.", "values": {"conductivity_W_per_m_K": null}, "structure": {"cell": {"a": 4.224, "c": 25.057}, "sites": [["Ba", "6c", 0, 0, 0.2329], ["Cu", "3a", 0, 0, 0], ["O", "6c", 0, 0, 0.0714], ["F", "3b", 0, 0, 0.5]], "relaxed_in": "r²SCAN", "starting_structure": "a calculated one, made by putting other elements into a structure from the Materials Project or the Crystallography Open Database and relaxing it with the learned potential PET-OMat"}, "ground_state": {"method": "r²SCAN", "program": "dft", "energy_above_hull_meV_per_atom": 23, "magnetic_order": "none"}, "notes_on_the_results": {"notes": ["The conductivity isn't settled, since in displacements as large as thermal motion's at 600 K the cubic forces are 31.2% of the harmonic ones, and we trust force constants of the lattice at rest only up to 30%. The fitted force constants give no imaginary phonon.", "Its phonons' widths are on average 21.1% of their frequencies, counting none as over 100%, where we trust this perturbation theory only up to 8%. Without four-phonon scattering, whose calculated rates are unsure once they are so high, the mean width would be 13.4%. The solution itself came to 0.76 W/(m K), as a mean over directions. That and the figures below may be far off, and count as no values. In our tests, crystals that were too anharmonic mostly came out at 0.4 to 0.9 times their measured conductivities, but CuI at 4 times. The force constants were fitted to the forces in 124 randomly displaced supercells, with Born charges found by perturbation theory with r²SCAN.", "By direction, the solution came to 0.66 W/(m K) in the plane of a and b, and 0.97 along c.", "The heat capacity is 1.86 MJ/(m³ K). In displacements as large as classical thermal motion's, the cubic forces are 31% of the harmonic ones. The strongest bonds set that figure, which says little of a loosely held atom. Over all the modes, most of which carry little heat, the phonons' widths are on average 21.1% of their frequencies, and would be 13.4% without four-phonon scattering. Four-phonon collisions make 29% of the scattering of those that carry the heat.", "Half of the heat is carried by phonons below 48 cm⁻¹, and nine tenths below 340, in a spectrum that reaches 683 and whose widest gap runs from 389 to 576. Half is carried by free paths of over 1.6 nm, in modes that hold 4.1% of the heat capacity. Half is carried by phonons that are faster than 1.7 km/s, and half by those that live longer than 0.71 ps. These medians follow whichever modes still carry the heat, so more scattering can raise them.", "By frequency, in steps of 50 cm⁻¹ from zero, the shares of the heat are 52, 27, 3, 1, 1, 2, 7 and 5%, with 2% above 400. By branch, counted from the lowest at each wavevector, the first 6 carry 26, 19, 18, 7, 9 and 2%, and the other 12 together 20%.", "These are the 8 modes with the largest shares of the heat on this mesh of 2,025 wavevectors, each with its number of equivalent wavevectors, its frequency, speed and lifetime, and their joint share: branch 3 at q = (1/15, 0, 0), ×6, 24 cm⁻¹, 3.9 km/s, 4.1 ps, 2.6%; branch 2 at q = (1/15, 0, 0), ×6, 10 cm⁻¹, 1.7 km/s, 19 ps, 2.3%; branch 3 at q = (0, 1/15, 1/3), ×6, 28 cm⁻¹, 3.7 km/s, 4.1 ps, 1.9%; branch 3 at q = (0, 0, 1/3), ×2, 15 cm⁻¹, 3.3 km/s, 13 ps, 1.5%; branch 2 at q = (1/15, 0, 1/3), ×6, 12 cm⁻¹, 1.6 km/s, 15 ps, 1.2%; branch 1 at q = (1/15, 0, 1/3), ×6, 12 cm⁻¹, 1.6 km/s, 13 ps, 1.2%; branch 1 at q = (1/15, 0, 2/3), ×6, 18 cm⁻¹, 1.6 km/s, 17 ps, 1.1%; branch 2 at q = (0, 0, 1/3), ×2, 8 cm⁻¹, 1.7 km/s, 35 ps, 1.1%. The modes nearest Γ also stand for the longer waves that the mesh misses, so their shares, and those of the lowest frequencies, depend on the mesh. The four-phonon rates are sampled at random, so the lifetime and share of a mode that is scattered mostly that way can be far off.", "It would be 26% higher without four-phonon scattering, the same with one isotope of each element, and the same by relaxation times, which treat every collision as resisting the flow. Tunnelling between modes gives 41% of it, or 0.31 W/(m K), which is left out of the shares of the heat above. Our own correction for the longest sound waves, which phono3py's mesh samples poorly, gives 4% of the conductivity. In grains of 100 nm, whose walls scatter every phonon, it is 0.74 W/(m K), or 97% as much. That includes 0.31 W/(m K) of tunnelling, which was calculated again with the walls' scattering added to the modes' widths. Of the heat in those grains, tunnelling aside, half is carried below 50 cm⁻¹ and nine tenths below 340, and the lowest three branches carry 61%. With tunnelling, the conductivity within such a grain is 0.64 W/(m K) along a, 0.64 along b and 0.94 along c. Tunnelling isn't calculated again for the mean values without four-phonon scattering and with one isotope of each element, but is held at 0.31 W/(m K).", "By the fitted force constants, the lowest optical mode at Γ is 49 cm⁻¹, moving the atoms mostly perpendicular to c, with 91% of its kinetic energy on Ba; and the lowest mode of the waves that double the cell, at q = (0, 1/2, 1), is 17 cm⁻¹, with 57% of its kinetic energy on Ba, 24% on Cu and 11% on O. Under 40 cm⁻¹ the fit can be off by tens of cm⁻¹, and can hide a weak instability. A mode can be low because its atoms are heavy, so these shares needn't show which atom is held most loosely.", "At 600 K its phonons are strongly damped. Heat then also shifts their frequencies, which is left out, and can change the value by a third or more.", "A separate calculation of its harmonic spectrum, by frozen waves, found no imaginary mode at its own wavevectors."]}, "run_times": {"this_property": ["Drawing of randomly displaced supercells: 1 s on 4 vCPUs (AMD EPYC).", "r²SCAN single point, 128 runs: from 7 s (18 atoms, 2×2×2 k-mesh) to 18 s (30 atoms, 2×2×2 k-mesh) on 4 vCPUs (AMD EPYC), summing to 27 min.", "r²SCAN DFPT permittivity and Born charges with their ground state (6 atoms, 196 k-points, further k-points of its own for the field's response): 11 s on 16 vCPUs (AMD EPYC).", "phono3py and FourPhonon, phonon Boltzmann transport with three-phonon scattering and randomly sampled four-phonon processes, after a fit of force constants to given forces (6 atoms, 2,025 three-phonon q-points): 3.1 min on 16 vCPUs (AMD EPYC).", "Together these used 2.7 vCPU-hours."]}}